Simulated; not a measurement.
{"formula": "Sb2F7", "space_group": "P2_1/m", "property": "electric field gradients and quadrupole couplings", "method": {"name": "r²SCAN+rVV10", "program": "dft", "known_error": "In our tests on 74 crystals, 83 quadrupole couplings of various elements lay typically 10% from the measured ones, and within 25% four times in five, though small ones can be far off."}, "notes": ["The gradients are for atoms at rest. Vzz is the tensor's principal value of largest size. A coupling is the size of eQVzz/h, for the isotope's tabulated quadrupole moment Q (Stone, IAEA, INDC(NDS)-0833, 2021). A site's number counts its element's sites in the structure's order.", "Spin–orbit coupling is left out, which can move the gradients at and beside Sb. In our tests it moved some heavy elements' by next to nothing, and Bi's in Bi₂Se₃ by over half.", "The remaining notes are on the crystal's structure and ground state.", "The gap of a halide in r²SCAN+rVV10 is typically 25 to 35% too narrow, by our tests."], "caution": "Some of these results are doubtful; see the notes after them.", "values": {"sites": {"Sb1": {"Vzz_1e21_V_per_m2": 0.75, "asymmetry": 0.82, "Vzz_axis": "at 51° to its shortest bond (to F)", "isotope": "121Sb", "quadrupole_coupling_size_MHz": 9.83, "highest_NQR_line_MHz": 2.68}, "Sb2": {"Vzz_1e21_V_per_m2": -38.8, "asymmetry": 0.14, "Vzz_axis": "at 24° to its shortest bond (to F)", "isotope": "121Sb", "quadrupole_coupling_size_MHz": 510, "highest_NQR_line_MHz": 152}, "Sb3": {"Vzz_1e21_V_per_m2": -36.1, "asymmetry": 0.27, "Vzz_axis": "at 33° to its shortest bond (to F)", "isotope": "121Sb", "quadrupole_coupling_size_MHz": 473, "highest_NQR_line_MHz": 140}, "F1": {"Vzz_1e21_V_per_m2": 15.5, "asymmetry": 0.08}, "F2": {"Vzz_1e21_V_per_m2": 12.8, "asymmetry": 0.1}, "F3": {"Vzz_1e21_V_per_m2": 16.4, "asymmetry": 0.01}, "F4": {"Vzz_1e21_V_per_m2": 12.6, "asymmetry": 0.23}, "F5": {"Vzz_1e21_V_per_m2": 13.2, "asymmetry": 0.11}, "F6": {"Vzz_1e21_V_per_m2": 15.9, "asymmetry": 0.09}, "F7": {"Vzz_1e21_V_per_m2": 12.4, "asymmetry": 0.22}, "F8": {"Vzz_1e21_V_per_m2": 16.4, "asymmetry": 0.07}, "F9": {"Vzz_1e21_V_per_m2": 13.2, "asymmetry": 0.28}}}, "structure": {"cell": {"a": 4.664, "b": 10.726, "c": 10.687, "beta": 95.44}, "sites": [["Sb", "2e", 0.0788, 0.25, 0.4776], ["Sb", "2e", 0.6478, 0.25, 0.0795], ["Sb", "4f", 0.3055, 0.5608, 0.2274], ["F", "2e", 0.3424, 0.25, 0.624], ["F", "2e", 0.3667, 0.25, 0.935], ["F", "2e", 0.8087, 0.25, 0.3344], ["F", "2e", 0.8511, 0.25, 0.7868], ["F", "4f", 0.0905, 0.0091, 0.7829], ["F", "4f", 0.1367, 0.6246, 0.4476], ["F", "4f", 0.2434, 0.5803, 0.0414], ["F", "4f", 0.2955, 0.1241, 0.4062], ["F", "4f", 0.367, 0.129, 0.1512]], "relaxed_in": "r²SCAN+rVV10", "starting_structure": "a calculated one from the Materials Project"}, "ground_state": {"method": "r²SCAN+rVV10", "program": "dft", "energy_above_hull_meV_per_atom": 0, "magnetic_order": "none"}, "notes_on_the_results": {"notes": ["By Löwdin's projections, Sb1's p orbital along the axis of Vzz holds 0.49 electrons, and the two across it 0.49 each on average; Sb2's p orbital along the axis of Vzz holds 0.63 electrons, and the two across it 0.41 each on average; Sb3's p orbital along the axis of Vzz holds 0.60 electrons, and the two across it 0.41 each on average. These counts move charge from anions to cations, so they compare only between sites with like neighbours, and to about 0.03 electron. In our tests such counts followed large changes of a gradient, but not always those of about 10%.", "Where the asymmetry is near 1, Vzz's sign and axis say little."]}, "run_times": {"this_property": ["r²SCAN+rVV10 single point with electric field gradients (36 atoms, 72 k-points): 19 s on 16 vCPUs (AMD EPYC).", "r²SCAN+rVV10 single point (36 atoms, 72 k-points): 23 s on 16 vCPUs (AMD EPYC).", "Together these used 11 vCPU-minutes."]}}